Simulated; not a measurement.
{"formula": "ScNiSn", "space_group": "P-62m", "property": "dilute substitutional solute", "of": {"solute": "Nb"}, "method": {"name": "r²SCAN supercell, relaxed in a fixed cell and corrected for its strain", "program": "dft", "known_error": "In pure non-magnetic metals, plain r²SCAN missed 22 measured heats of solution by 0.13 eV on average and up to 0.5, 32 changes of volume by 0.6 Å³ and up to 3.8, with transition metals' the worst, and 18 bindings with a vacancy by 0.07 eV and up to 0.2, and all three heats at saturation were 0.3 to 0.7 eV too high; no compound was checked."}, "notes": ["One atom of Nb took the place of one of Sc or Sn or Ni in a supercell of 54 atoms that repeats every 10.1 Å, and the atoms were relaxed in the fixed cell. Each of four unlike sites was calculated.", "An element's sites are numbered in the order in which the structure lists them.", "The values leave out spin–orbit coupling."], "structure": {"cell": {"a": 7.188, "c": 3.529}, "sites": [["Sc", "3f", 0.396, 0, 0], ["Ni", "1a", 0, 0, 0], ["Ni", "2d", "1/3", "2/3", 0.5], ["Sn", "3g", 0.7297, 0, 0.5]], "relaxed_in": "r²SCAN", "starting_structure": "a calculated one from the Materials Project"}, "values": {"replaces": "Sc", "heat_of_solution_from_its_element_eV": -0.04, "chemical_potential_of_the_replaced_atom_for_that_heat_from_its_element_eV": -1.41, "heat_of_solution_at_saturation_eV": 0.98, "change_of_volume_Å3_per_solute_atom": -3.7}, "ground_state": {"method": "r²SCAN", "program": "dft", "energy_above_hull_meV_per_atom": 0, "magnetic_order": "none"}, "notes_on_the_results": {"notes": ["Its heat of solution on Sc is −0.04 eV, counted from bcc Nb (space group Im-3m), so dissolving it gives off heat. That is for the growth of the host that favours the solute most, with a chemical potential, counted from the element at 0 K, of −1.41 eV for Sc, in equilibrium with elemental Sn and solid Sc₃Ni₄Sn₃ from our own calculations. The heat would be 1.09 eV on Sn, 1.50 eV on Ni1 and 2.29 eV on Ni2, in the growth that favours each. So those differences needn't be site preferences. The Nb prefers the site of Sc to that of Ni1 by 1.56 eV where the host is grown poorest in Sc, the site of Sc to that of Sn by 0.66 eV where it is poorest in Sn, and the site of Sc to that of Ni1 by 1.51 eV where it is poorest in Ni. At saturation the heat on Sc is 0.98 eV, with chemical potentials, counted from the elements at 0 K, of −0.54 eV for Nb and −0.95 eV for Sc, in equilibrium with solid ScNbNi₂Sn₂ from the Materials Project. The higher the heat at saturation, the less dissolves.", "With the Nb on Sc, relaxing moves the nearest atoms: 5 Ni by between 0.28 Å inwards and 0.10 Å outwards; 6 Sn by 0.02 Å inwards on average. The Nb ends 0.07 Å off the site, and as nearest neighbours has 5 Ni at 2.59 to 2.92 Å and 6 Sn at 2.97 to 3.06 Å. By the cell's stress and the host's bulk modulus, each atom of Nb would shrink the crystal by 3.7 Å³, or 21% of a mean atom's volume. The solute is set against the supercell relaxed without it, which lies 0.08 eV under the undistorted crystal. The Nb has next to no moment.", "On Sn the Nb would change the volume by +0.0 Å³, has next to no moment, and has 4 Ni at 2.55 Å and 6 Sc at 3.05 to 3.15 Å. On Ni1 it would change the volume by +16.1 Å³, has a moment of 0.72 μB, and has 6 Sn at 2.79 Å, 3 Sc at 2.92 Å and 2 Ni at 3.34 Å. On Ni2 it would change the volume by +14.7 Å³, has a moment of 1.40 μB, and has 3 Sn at 2.80 Å, 6 Sc at 2.90 to 2.94 Å and 1 Ni at 3.11 Å.", "No site between the atoms was calculated. Each cell was relaxed again after the Nb had been pushed 0.3 Å off its place, so that no symmetry could hold it. That lowered the cell's energy by 0.09 eV for the lone Nb on Sc and 0.07 eV for the lone Nb on Sn, and the results above are for those forms. A lower form may still have been missed. Zero-point motion and the entropy of vibrations are left out."]}, "run_times": {"this_property": ["Choice of a supercell: 2 s on 16 vCPUs (Intel Xeon).", "r²SCAN single point, 18 runs: from 38 s (9 atoms, 1,050 k-points) to 5.6 min (54 atoms, 175 k-points) on 16 vCPUs (AMD EPYC), summing to 53 min.", "r²SCAN relaxation in a fixed cell, 16 runs (54 atoms, 3×3×3 k-mesh): from 49 s (6 steps) to 6.9 min (spin-polarised, 8 steps) on 16 vCPUs, summing to 38 min.", "Together these used 24 vCPU-hours.", "Its runs, timed or not, include those on the perfect crystal, but not any shared ones behind its elements' energies and its competing phases."]}}